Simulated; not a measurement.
{"formula": "Ag2CuSnSe3S", "space_group": "Cm", "property": "orbital make-up of the electronic states", "method": {"name": "r²SCAN+rVV10, with Löwdin's projections of the states", "program": "our DFT code", "known_error": "In our tests on 61 crystals, our DFT code and VASP agreed within 0.05 eV on a centre and 1 point on a share nine times in ten, but another choice of orbitals often changes a share by 10 to 60% of itself, and typically moves a centre by 0.1 eV, or by 0.3 for an early metal's d and 0.7 for a metal's p."}, "notes": ["Our DFT code projects the states on free atoms' orbitals, made orthogonal by Löwdin's method, and our own script averages over energy, so counts and shares are approximate.", "A shell's centre is the mean energy of the middle 80% of its filled states, over all its element's atoms, and its marks are the means around their 10% and 90% points. Its count includes its share of the bonds, so a formally empty shell has one too.", "Energies are from the Fermi level, and states are counted down to −12 eV, or −17 for Sn 5s, Sn 5p, Se 4p and S 3p. A shell may have gaps between its marks, so its centre is a mean and needn't be a level. Weight in a distant band can pull a mark far out, and the centre too.", "Densities of states are of both spins, and are converged to about 5%, except beside narrow peaks and in dips. Those at the Fermi level are averaged over about 0.1 eV, so beside a steep edge they take in its tail.", "The rest of the states lies in shells that aren't named, such as most elements' outer s, or in no orbital, as between the atoms. Most metals' empty p shells aren't projected on, so their neighbours' counts and shares take in part of that weight.", "These states are calculated without spin–orbit coupling, which would split Se 4p and Sn 5p."], "values": {"filled_shells": {"Ag 4d": {"electrons_per_atom": 9.8, "centre_eV": -3.69, "lower_mark_eV": -4.8, "upper_mark_eV": -1.9}, "Cu 3d": {"electrons_per_atom": 9.6, "centre_eV": -2.11, "lower_mark_eV": -3.7, "upper_mark_eV": -0.8}, "Sn 5s": {"electrons_per_atom": 1.3, "centre_eV": -8.32, "lower_mark_eV": -13.9, "upper_mark_eV": -4.6}, "Sn 5p": {"electrons_per_atom": 2.0, "centre_eV": null, "lower_mark_eV": null, "upper_mark_eV": -1.6}, "Se 4p": {"electrons_per_atom": 4.7, "centre_eV": -3.09, "lower_mark_eV": -5.3, "upper_mark_eV": -0.5}, "S 3p": {"electrons_per_atom": 4.8, "centre_eV": -3.53, "lower_mark_eV": -5.7, "upper_mark_eV": -0.7}}, "states_at_the_fermi_level_per_eV_per_atom": 0.57, "mean_states_per_eV_per_atom_in_ranges_from_the_fermi_level": {"−1.5 to 0 eV": 0.73, "−0.3 to 0 eV": 0.65, "0 to 0.3 eV": 0.37, "0 to 1.5 eV": 0.12}, "shares_at_the_fermi_level_percent": {"Se 4p": 54, "Cu 3d": 16, "Ag 4d": 15, "S 3p": 12, "Sn 5p": 1, "the rest": 3}, "states_at_the_fermi_level_per_eV_per_atom_of_its_element": {"Ag 4d": 0.33, "Cu 3d": 0.72, "Sn 5s": 0.012, "Sn 5p": 0.039, "Se 4p": 0.81, "S 3p": 0.54}}, "structure": {"cell": {"a": 7.797, "b": 7.992, "c": 7.308, "beta": 122.24}, "sites": [["Ag", "4b", 0, 0.2336, 0], ["Cu", "2a", 0.4792, 0, 0.4807], ["Sn", "2a", 0.9932, 0, 0.4888], ["Se", "2a", 0.6059, 0, 0.2463], ["Se", "4b", 0.1088, 0.2664, 0.7221], ["S", "2a", 0.1392, 0, 0.2648]], "relaxed_in": "r²SCAN+rVV10", "starting_structure": "a calculated one from the Open Quantum Materials Database"}, "ground_state": {"method": "r²SCAN+rVV10", "program": "our DFT code", "energy_above_hull_meV_per_atom": 48, "magnetic_order": "none"}, "notes_on_the_results": {"notes": ["Part of Sn 5p lies far down, among the s bands, which pull its lower mark down to −13.3 eV, and can pull its centre too, which comes out at −5.53 eV, so neither is given as a value.", "Within 1.5 eV of the Fermi level the density of states, per eV and atom and averaged over about 0.1 eV, is highest (1.13) at −0.90 eV. It stays above half of that from −1.38 to +0.03 eV. Unaveraged, it is under 0.002, as in a gap or a very light band, from about +0.53 to +0.83 eV."]}, "run_times": {"this_property": ["Our DFT code, r²SCAN+rVV10 single point with density of states (8 atoms, 294 k-points, 1,859-point k-mesh for the density of states): 73 s on 16 vCPUs (AMD EPYC)."]}}